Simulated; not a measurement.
{"formula": "Rb2AgGdCl6", "space_group": "Fm-3m", "property": "magnetic ground state among collinear orders", "method": {"name": "r²SCAN+rVV10", "program": "dft", "known_error": "On compounds whose moments are Gd's in our tests, it told rightly whether a magnet has a net moment or is an antiferromagnet in 74 of 88, and gave a net moment to 14 of the 68 antiferromagnets. Its competing phases and elements may have used any of our builds. Put on one zero, their energies agreed within 0.13 meV per atom in nine of ten, but about one magnetic run in fifty ended in another state."}, "notes": ["The moments are spins alone, and a site's is that within a sphere whose radius is about 0.4 of its atom's shortest bond.", "The gap of a halide in r²SCAN+rVV10 is typically 25 to 35% too narrow, by our tests."], "caution": "Some of these results are doubtful; see the notes after them.", "structure": {"cell": {"a": 10.606}, "sites": [["Rb", "8c", 0.25, 0.25, 0.25], ["Ag", "4a", 0, 0, 0], ["Gd", "4b", 0.5, 0.5, 0.5], ["Cl", "24e", 0.2515, 0, 0]], "relaxed_in": "r²SCAN+rVV10", "starting_structure": "a calculated one from the Materials Project"}, "values": {"magnetic_order": "ferromagnetic", "kind_of_order_is_decided_in_this_method": false, "net_moment_μB_per_formula_unit": 7.0, "magnetisation_T": 0.27, "site_moments_μB": {"Gd": 6.93}, "list_of_orders": [{"order": "spins opposed in 2/3 of the Gd–Gd pairs at 7.50 Å", "energy_meV_per_magnetic_atom": -0.1}, {"order": "spins opposed in half of the Gd–Gd pairs at 7.50 Å", "energy_meV_per_magnetic_atom": -0.1}, {"order": "parallel spins", "energy_meV_per_magnetic_atom": 0}]}, "ground_state": {"method": "r²SCAN+rVV10", "program": "dft", "energy_above_hull_meV_per_atom": 42}, "notes_on_the_results": {"notes": ["By their coarse meshes of k-points, the list's energies can be several meV off.", "The magnetic order is undecided, since the lowest states are too close to rank with confidence. One of them has opposed spins and no net moment, and the values are for another. The spins lie 7.5 Å or more apart and hardly couple, so they would be paramagnetic at all but the lowest temperatures.", "No state is clearly lower than this one, of those found from three collinear starts. The list's distances and energies, per Gd, are from rougher runs with fewer k-points, on the structure relaxed from parallel spins. With the full k-points, and relaxed only where that promised a gain, the best other state lies 0.1 meV per Gd lower. That is so slight that parallel spins are shown by convention."]}}